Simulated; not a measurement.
{"material": "amorphous Al₂O₃", "defect": "interstitial O", "method": "These results are calculated by density functional theory, in the hybrid HSE06 unless a key names another functional. The film is modelled by 6 periodic cells, with no surface, which were chosen from 8 for a low energy and a wide gap. First the learned potential PET-MAD-S 1.6 quenched them from the melt at about 60 K/ps, with springs to keep hot anions from pairing. r²SCAN then aged each by keeping whichever of over 100 local disturbances lowered it, and r²SCAN+rVV10 relaxed it to zero stress. Plain r²SCAN then relaxed its atoms once more. Each site is a random hollow of a cell. The film only relaxes about the defect, and isn't melted or annealed with it. The search can move the defect by a bond or more, and to another place at each charge. Our plane-wave PAW DFT code relaxed each charge at fixed volume and spin, first in r²SCAN (500 eV) from distorted starts and from the neighbouring charges' structures, and then in HSE06 (450 eV) from the best of those, at the k-point (¼, ¼, ¼), with Γ too for the band edges. Spin–orbit coupling and zero-point motion are left out. Charged cells have Kumagai and Oba's correction, and vertical levels that of Gake et al., both in our own code, with the film's dielectric constants from perturbation theory in r²SCAN, at Γ in one to three of its cells.", "known_error": "In our tests, mostly on vacancies, H and main-group guests in oxides and nitrides, a site's thermodynamic level in HSE06 moved by 0.05 eV in VASP at the same structures (root mean square), by 0.2 in a cell four times as large, and by 0.2 with 60% more starts, which moved a mean of six sites by 0.1. Most hardly moved, and a few by 1 eV or more. Those starts moved HSE06's vertical levels by 0.4 eV, and formation energies in both HSE06 and r²SCAN by 0.2, apart from two sites in Si₃N₄. Where we compared them, HSE06's gaps of such cells lay from about 1.5 eV under measured ones (SiO₂ and AlN) to about 1 over (Nb₂O₅), so whether a level near an edge is in a real film's gap isn't settled.", "check_against_measurements": "In HSE06, eleven vertical levels in amorphous oxides were 0.9 eV from measured absorption, photoemission and detrapping energies (root mean square), which misses our bar of 0.6, though an absorption also has the attraction that these leave out. The error in a change was 1.2 eV, against 2.1 for predicting none. HSE06's thermodynamic levels in two silicate glasses failed against redox potentials in melts: under 80% of pairs were in order, and changes were worse than predicting none. A melt compensates each charge and these cells don't, and the errors follow the defect's charge, by about 1 eV for each unit.", "warnings": [], "definitions": "A level is the Fermi level at which two relaxed charges are equal in energy, whatever barrier lies between them. A vertical level keeps the atoms of its first charge, and has no attraction between electron and hole. Each method's edges are its own highest filled and lowest empty levels of the same cell with nothing added. They can be tail states, and they and the film's own traps can lie on the miscoordinated atoms that a fast quench leaves. U is the level at which a charge gains an electron less that at which it loses one. It is given only at sites where every carrier is on or beside the defect, so its mean needn't be the difference of the mean levels. A carrier counts as spread if under about half of it lies in a sphere of 15 atoms' volume. So small a cell can't hold a shallow, hydrogen-like state. A state with no unpaired electron is spin-restricted. Each method has its own state of each charge, which is the lowest that it found, except that one with a spread carrier has to be 0.7 eV lower to count, and one with a carrier trapped elsewhere 0.5 eV. Charges that weren't tried can be lower, as the film itself can trap further carriers. A bond is any contact within 0.45 Å of the covalent radii's sum that no third atom bridges at over 80°. Formation energies have the Fermi level at the method's own valence edge, and exchange atoms with O₂ molecules. They leave out what the glass itself gained, where undoing the defect shows a gain. An atom's spin or share is that in its Voronoi cell.", "charges_tried": ["+1", "0", "−1", "−2"], "site": "2 of 6", "place_angstrom": [7.94, 3.08, 0.62], "the_host_cells_atoms_by_number_of_bonds_in_r2scan": {"Al": {"4": 15, "5": 23, "6": 6}, "O": {"3": 53, "4": 13}}, "structure_before_relaxing_made_from_the_r2scan_host": {"lattice_angstrom": [[10.613, 0.201, -0.081], [0.205, 10.437, 0.081], [-0.082, 0.079, 10.507]], "positions_angstrom": {"Al1": [0.09, 1.56, 0.84], "Al2": [10.36, 4.73, 2.03], "Al3": [6.08, 9.12, 5.41], "Al4": [9.08, 7.19, 0.72], "Al5": [10.92, 10.19, 6.19], "Al6": [1.1, 4.56, 4.69], "Al7": [6.62, 8.23, 0.24], "Al8": [9.06, 8.56, 5.36], "Al9": [1.17, 6.33, 0.69], "Al10": [4.14, 3.89, 6.07], "Al11": [7.08, 5.2, 1.77], "Al12": [8.58, 2.74, 2.85], "Al13": [2.58, 0.48, 10.49], "Al14": [9.51, 4.34, 10.03], "Al15": [2.22, 7.5, 3.26], "Al16": [2.23, 0.08, 2.8], "Al17": [2.49, 2.92, 2.47], "Al18": [5.13, 1.25, 6.06], "Al19": [7.21, 7.86, 8.08], "Al20": [0.53, 5.56, 7.91], "Al21": [8.42, 10.6, 7.16], "Al22": [1.73, 3.21, 9.79], "Al23": [7.7, 0.56, 4.2], "Al24": [4.94, 3.39, 0.65], "Al25": [4.23, 6.46, 1.15], "Al26": [4.42, 6.78, 4.52], "Al27": [8.57, 10.39, 1.24], "Al28": [3.4, 0.84, 7.99], "Al29": [3.11, 9.39, 5.75], "Al30": [7.22, 7.48, 3.51], "Al31": [3.38, 5.25, 9.05], "Al32": [4.31, 8.61, 8.99], "Al33": [5.32, 0.55, 1.58], "Al34": [9.28, 2.84, 5.79], "Al35": [1.35, 7.0, 5.89], "Al36": [0.6, 8.96, 0.97], "Al37": [8.89, 1.88, 8.99], "Al38": [0.77, 8.59, 8.83], "Al39": [8.07, 4.79, 7.88], "Al40": [5.87, 0.5, 9.29], "Al41": [1.98, 2.05, 5.36], "Al42": [5.67, 2.74, 3.42], "Al43": [5.21, 6.2, 7.2], "Al44": [8.29, 5.3, 4.63], "O45": [8.32, 8.74, 7.01], "O46": [2.55, 9.13, 3.89], "O47": [5.61, 7.96, 4.1], "O48": [4.9, 7.86, 0.37], "O49": [7.68, 9.16, 4.2], "O50": [2.32, 1.61, 3.64], "O51": [1.3, 4.11, 2.92], "O52": [4.42, 4.56, 7.69], "O53": [2.65, 3.84, 5.13], "O54": [8.09, 3.51, 9.12], "O55": [4.93, 5.49, 5.53], "O56": [3.56, 0.18, 1.6], "O57": [6.92, 5.65, 3.52], "O58": [7.93, 7.68, 9.81], "O59": [6.89, 6.04, 7.9], "O60": [4.64, 10.19, 5.4], "O61": [0.76, 0.08, 1.77], "O62": [8.58, 7.0, 4.72], "O63": [9.1, 1.82, 7.19], "O64": [3.36, 1.94, 6.51], "O65": [9.35, 4.43, 3.54], "O66": [6.83, 9.94, 0.89], "O67": [7.57, 0.63, 8.7], "O68": [8.4, 4.39, 6.17], "O69": [5.33, 2.82, 5.15], "O70": [6.1, 9.01, 8.99], "O71": [10.71, 7.76, 10.08], "O72": [4.14, 6.87, 8.51], "O73": [3.13, 7.54, 5.64], "O74": [3.75, 6.57, 2.88], "O75": [10.49, 2.8, 9.6], "O76": [10.85, 8.54, 5.49], "O77": [1.85, 2.16, 0.93], "O78": [9.48, 8.92, 1.32], "O79": [8.15, 2.31, 4.53], "O80": [1.4, 6.33, 4.22], "O81": [1.78, 4.55, 8.55], "O82": [2.77, 6.14, 10.64], "O83": [0.5, 5.4, 6.19], "O84": [0.35, 2.83, 5.37], "O85": [1.73, 7.82, 1.67], "O86": [5.88, 7.9, 6.69], "O87": [1.59, 0.27, 5.76], "O88": [7.36, 7.29, 1.71], "O89": [10.36, 6.49, 1.81], "O90": [0.6, 4.6, 0.35], "O91": [8.48, 0.91, 2.59], "O92": [5.16, 1.19, 7.84], "O93": [9.6, 5.42, 8.55], "O94": [9.32, 0.88, 0.03], "O95": [9.36, 10.47, 5.44], "O96": [4.26, 3.12, 2.33], "O97": [1.21, 7.22, 7.77], "O98": [6.96, 3.41, 2.33], "O99": [9.81, 3.02, 1.61], "O100": [6.74, 0.37, 5.86], "O101": [2.28, 1.61, 9.1], "O102": [5.49, 5.13, 0.93], "O103": [5.94, 1.0, 3.18], "O104": [5.6, 1.76, 0.26], "O105": [8.56, 5.19, 0.74], "O106": [3.3, 9.5, 7.62], "O107": [3.5, 3.78, 10.14], "O108": [4.25, 10.33, 9.73], "O109": [1.6, 9.6, 10.1], "O110": [10.49, 9.99, 7.86], "O111": [7.94, 3.08, 0.62]}}, "gap_in_hse06_ev": 5.55, "gap_in_r2scan_ev": 4.45, "levels": [{"charges": "+1/0", "above_valence_edge_in_hse06_ev": 1.0, "below_conduction_edge_in_hse06_ev": 4.55, "above_valence_edge_in_r2scan_ev": 0.16}, {"charges": "0/−1", "above_valence_edge_in_hse06_ev": 2.41, "below_conduction_edge_in_hse06_ev": 3.14, "above_valence_edge_in_r2scan_ev": 1.14}, {"charges": "−1/−2", "above_valence_edge_in_hse06_ev": 1.25, "below_conduction_edge_in_hse06_ev": 4.31, "above_valence_edge_in_r2scan_ev": 0.73}, {"charges": "0/−2", "above_valence_edge_in_hse06_ev": 1.83, "below_conduction_edge_in_hse06_ev": 3.72, "above_valence_edge_in_r2scan_ev": 0.93}], "vertical_levels": [{"from_charge": "+1", "to_charge": "0", "above_valence_edge_in_hse06_ev": 3.49, "below_conduction_edge_in_hse06_ev": 2.07}, {"from_charge": "−1", "to_charge": "−2", "above_valence_edge_in_hse06_ev": 5.38, "below_conduction_edge_in_hse06_ev": 0.18}], "u_by_charge_in_hse06_ev": {"0": 1.41, "−1": -1.16}, "states_in_hse06": [{"charge": "+1", "unpaired_electrons": 1, "carriers": "on or beside the defect", "lowest_of_the_charges_tried_at_fermi_levels": "below 1.00 eV", "formation_energy_in_hse06_ev": 0.16, "formation_energy_in_r2scan_ev": 0.86, "correction_included_in_hse06_ev": 0.31, "bonds_of_the_added_O": "O at 1.30, Al at 1.85 Å", "O_atoms_that_moved_over_1.2_angstrom_and_may_have_moved_the_defect": 1, "new_bonds_between_anions": ["O54–O111 at 1.30 Å"], "atoms_with_most_spin": [{"atom": "O54", "spin": 0.49, "from_the_added_atom_angstrom": 1.3, "bonds": "O at 1.30, Al at 1.94 Å"}, {"atom": "O111", "spin": 0.46}], "unpaired_electrons_tried_in_either_method": [1, 3], "starts": {"HSE06": 1, "r²SCAN": 24}, "largest_force_ev_per_angstrom": 0.02, "relaxed_positions_of_atoms_that_moved_over_0.15_angstrom": {"Al14": [9.54, 4.16, 10.13], "Al21": [8.21, 10.69, 7.03], "Al37": [9.48, 1.18, 8.83], "Al39": [8.06, 4.91, 7.68], "O54": [7.93, 3.18, 9.67], "O59": [6.92, 6.16, 7.81], "O67": [7.7, 0.55, 8.7], "O75": [10.48, 2.61, 9.58], "O76": [10.82, 8.57, 5.63], "O78": [9.47, 8.81, 1.47], "O93": [9.56, 5.11, 8.55], "O94": [9.61, 0.51, 0.04], "O99": [9.76, 3.0, 1.47], "O110": [10.59, 10.16, 8.03], "O111": [7.34, 3.45, -1.89]}}, {"charge": "0", "unpaired_electrons": 0, "carriers": "on or beside the defect", "lowest_of_the_charges_tried_at_fermi_levels": "above 1.00 eV and below 1.83 eV", "formation_energy_in_hse06_ev": 1.16, "formation_energy_in_r2scan_ev": 1.02, "bonds_of_the_added_O": "O at 1.44, Al at 1.77 Å", "O_atoms_that_moved_over_1.2_angstrom_and_may_have_moved_the_defect": 1, "new_bonds_between_anions": ["O54–O111 at 1.44 Å"], "other_minima": [{"uncorrected_energy_over_this_in_hse06_ev": 0.15, "unpaired_electrons": 0}], "unpaired_electrons_tried_in_either_method": [0, 2], "starts": {"HSE06": 3, "r²SCAN": 30}, "largest_force_ev_per_angstrom": 0.021, "relaxed_positions_of_atoms_that_moved_over_0.15_angstrom": {"Al14": [9.53, 4.22, 10.13], "Al37": [9.08, 1.63, 8.99], "Al39": [7.96, 4.84, 7.78], "O54": [8.17, 3.08, 9.64], "O59": [6.89, 6.17, 7.77], "O93": [9.53, 5.15, 8.54], "O94": [9.5, 0.68, 0.04], "O111": [7.22, 3.58, -1.69]}}, {"charge": "−1", "unpaired_electrons": 1, "carriers": "on or beside the defect", "formation_energy_in_hse06_ev": 3.57, "formation_energy_in_r2scan_ev": 2.15, "correction_included_in_hse06_ev": 0.1, "bonds_of_the_added_O": "Al at 1.79, Al at 1.92 Å", "O_atoms_that_moved_over_1.2_angstrom_and_may_have_moved_the_defect": 1, "atoms_with_most_spin": [{"atom": "O111", "spin": 0.72}, {"atom": "O102", "spin": 0.26, "from_the_added_atom_angstrom": 2.1, "bonds": "Al at 1.75, Al at 1.81, Al at 2.08 Å"}], "other_minima": [{"uncorrected_energy_over_this_in_hse06_ev": -0.45, "unpaired_electrons": 1, "carriers": "some trapped elsewhere in the film"}], "unpaired_electrons_tried_in_either_method": [1], "starts": {"HSE06": 3, "r²SCAN": 26}, "largest_force_ev_per_angstrom": 0.019, "relaxed_positions_of_atoms_that_moved_over_0.15_angstrom": {"Al11": [7.05, 5.01, 1.63], "Al12": [8.55, 2.53, 2.77], "Al25": [4.13, 6.56, 1.24], "Al44": [8.47, 5.3, 4.63], "O51": [1.45, 4.17, 2.83], "O57": [7.22, 5.54, 3.41], "O65": [9.81, 4.66, 3.77], "O74": [3.63, 6.7, 2.93], "O96": [4.32, 2.94, 2.26], "O99": [9.91, 2.98, 1.8], "O102": [5.26, 5.24, 1.49], "O105": [8.73, 5.13, 0.85], "O111": [6.38, 4.41, -0.06]}}, {"charge": "−2", "unpaired_electrons": 0, "lowest_of_the_charges_tried_at_fermi_levels": "above 1.83 eV", "formation_energy_in_hse06_ev": 4.82, "formation_energy_in_r2scan_ev": 2.88, "correction_included_in_hse06_ev": 0.44, "bonds_of_the_added_O": "Al at 1.81, Al at 1.84, Al at 1.92 Å", "O_atoms_that_moved_over_1.2_angstrom_and_may_have_moved_the_defect": 2, "other_minima": [{"uncorrected_energy_over_this_in_hse06_ev": 1.94, "unpaired_electrons": 0}], "unpaired_electrons_tried_in_either_method": [0], "starts": {"HSE06": 2, "r²SCAN": 14}, "largest_force_ev_per_angstrom": 0.018, "relaxed_positions_of_atoms_that_moved_over_0.15_angstrom": {"Al2": [10.63, 4.7, 2.1], "Al3": [6.07, 8.86, 5.31], "Al5": [10.96, 10.59, 6.13], "Al6": [1.3, 4.84, 4.52], "Al8": [9.11, 8.74, 5.51], "Al10": [4.04, 3.8, 6.11], "Al11": [7.09, 5.0, 1.87], "Al12": [8.55, 2.46, 2.69], "Al15": [2.51, 7.55, 3.23], "Al17": [2.61, 2.86, 2.34], "Al24": [4.98, 3.37, 0.5], "Al25": [4.3, 6.37, 0.99], "Al26": [4.97, 6.04, 4.0], "Al30": [7.59, 7.36, 3.53], "Al33": [5.29, 0.75, 1.62], "Al35": [1.32, 7.22, 5.88], "Al37": [8.76, 1.94, 9.07], "Al42": [5.75, 2.96, 3.41], "Al44": [9.05, 5.43, 4.75], "O46": [2.81, 9.14, 3.81], "O47": [5.92, 7.48, 4.14], "O51": [1.76, 4.31, 2.72], "O53": [2.44, 3.75, 5.27], "O55": [4.65, 5.45, 5.57], "O57": [8.0, 5.59, 3.33], "O60": [4.77, 10.06, 5.37], "O62": [8.78, 7.13, 4.95], "O63": [8.8, 1.92, 7.28], "O65": [10.28, 4.53, 3.91], "O68": [8.62, 4.4, 6.16], "O73": [3.02, 7.6, 5.83], "O74": [3.88, 6.56, 2.71], "O76": [10.87, 8.8, 5.49], "O79": [8.17, 2.42, 4.41], "O80": [1.49, 6.53, 4.16], "O83": [0.5, 5.55, 6.1], "O84": [0.23, 1.95, 5.74], "O87": [1.8, 0.15, 5.69], "O91": [8.51, 0.7, 2.68], "O94": [9.19, 1.02, 0.18], "O95": [9.27, 10.59, 5.5], "O96": [4.36, 2.83, 2.13], "O97": [1.08, 7.32, 7.77], "O98": [7.13, 3.2, 2.03], "O99": [9.99, 3.0, 1.87], "O102": [5.73, 4.73, 3.24], "O110": [10.54, 10.19, 7.82], "O111": [5.57, 5.07, 0.71]}}]}